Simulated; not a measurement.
{"material": "amorphous SiO₂/largely crystalline HfO₂ with an oxide layer of In, at 3.6×10¹⁴ cations/cm²", "family": "thinner and thicker dipole layers between amorphous silica and largely crystalline hafnia", "design": {"dopant": "In", "codopant": null, "share": 50, "cations": 4}, "added_cations_1e14_per_cm2": {"In": 3.63}, "method": "Learned potentials made this structure. NEP89 quenched the two films, and PET-MAD relaxed them, and then, with every mass set to 25 u, melted the middle of the stack at 5000 K, held it at 3200 K for 4.5 ps, cooled it to 1400 K in 9 ps and then to 100 K, and relaxed it. r²SCAN at 500 eV (PAW, Γ point, dipole correction) then relaxed it for up to 12 steps, towards 0.12 eV/Å. Atoms tagged 0 stayed where the potentials put them, and those tagged 2 moved as one body. The undoped stacks' and crystalline oxides' values were calculated beforehand in the DFT code, with the same PAW files. A threshold shift is the vacuum step of a blank, which is the same stack with a layer of HfO₂, less this stack's. The blank's layer has as many cations as this one. What HSE06 adds to the blank is taken from a blank with eight. No cell was tested for whether bonds still join the silica to the hafnia.", "check_against_measurements": "At this dose the method failed its check. With La, Al and Y, mean shifts from the blank were 0.165 V off, where predicting no shift gives 0.166, though the three came out in the measured order. From the stack with no layer, which wasn't the check's zero, they were 0.05 V off. The measured values were interpolated or scaled from other doses, and the other elements and quantities are unchecked at this one. No measured shift was compared for In.", "limits": "There is no silicon channel, gate metal or fixed charge, and the layer was put at the interface by hand. The potentials have no explicit long-range electrostatics. PET-MAD's energies favour large dipoles more than r²SCAN's do, so it probably exaggerates differences between layers. The slab's free faces can set its gap. The melt's height is fixed by an assumed volume for each oxide, which the added thickness mostly repeats.", "note": "This is one small glass. Its step scatters from glass to glass by 0.6 to 1.2 V, depending on the layer, so only the mean of many is a prediction. A state's shares are as the DFT code divides it among the atoms, and another division would give other shares.", "zero_of_the_shifts": "The blank only adds HfO₂ to HfO₂, which should shift nothing, yet its vacuum step lies 0.21 ± 0.05 V from that of the stack with no layer, for an unknown cause. So the zero of these shifts is unsure by about that much, and those from the blank were mostly more negative than the measured ones. This layer's mean shift is negative from the blank and positive from the stack with no layer, so the calculation doesn't show which way it moves a threshold.", "threshold_shift_of_all_cells_V": {"mean": -0.152, "standard_error": 0.062, "cells": 127, "mean_from_the_stack_with_no_layer": 0.06}, "r2SCAN": {"vacuum_step_hafnia_less_silica_eV": -2.235, "slab_gap_eV": 3.279, "highest_filled_state_shares": {"O": 0.94, "Si": 0.03, "Hf": 0.01, "In": 0.02}, "lowest_empty_state_shares": {"O": 0.56, "Si": 0.04, "Hf": 0.11, "In": 0.3}, "threshold_shift_V": 0.636, "largest_force_left_eV_per_angstrom": 0.111, "dopants": {"In": {"effective_coordination_number": 4.74, "oxygen_bond_angstrom": 2.114, "share_of_its_oxygens_on_Si": 0.53, "share_of_its_oxygens_on_Hf": 0.47}}, "Si_O_Si_bridges": 41, "oxygens_on_one_Si": 14, "O_O_bonds": 0}, "structure_from_the_learned_potentials": {"cell_angstrom": [10.5, 10.5, 28.0], "elements": "O O Si O O Si O Si Si O O O Si O O O O O O O O O O Si O O O O O Si Si O Si Si O O O O Si O O O O Si Si O Si Si Si O O Si Si O Si O O O Si O O O Si O Si O O Si O O O Si O O Hf O O O Hf O Hf O O O O O O Hf O O Hf O O O O O Hf O Hf O Hf O Hf O Hf Hf O Hf Hf Hf O Hf O O Hf O O Hf O Hf O Hf O O O O O O O O Hf Hf O Hf O O O O Hf O Hf O O O In O O In O In O In O O", "tags": "1011100100000111101111000110011001011110001000101000001011010010000110101212212112111221121111211222112222122221212121221122122111121112222112121111111111", "positions_angstrom": [[6.721, 7.56, 11.456], [4.267, 9.809, 8.877], [7.465, 2.508, 10.406], [5.499, 0.701, 19.088], [8.716, 9.256, 13.997], [1.011, 0.326, 6.83], [6.202, 9.382, 6.956], [9.638, 9.535, 12.701], [4.406, 6.244, 7.298], [1.91, 1.123, 5.728], [3.037, 5.492, 7.689], [6.726, 3.792, 5.269], [10.164, 8.204, 6.717], [1.177, 6.664, 10.003], [2.095, 7.187, 15.701], [2.142, 9.571, 10.554], [0.859, 4.67, 11.712], [7.624, 4.59, 7.687], [0.637, 8.797, 13.021], [8.07, 5.441, 16.812], [6.191, 1.499, 10.643], [3.471, 1.332, 10.139], [8.337, 10.475, 7.947], [10.288, 6.881, 9.258], [7.386, 8.302, 8.995], [2.062, 4.171, 9.501], [8.853, 9.172, 11.314], [5.408, 3.419, 7.55], [9.9, 5.67, 8.252], [4.656, 1.504, 11.278], [0.694, 6.36, 15.529], [10.489, 1.35, 7.535], [3.357, 1.663, 6.255], [1.89, 5.332, 10.645], [8.288, 2.269, 6.615], [4.95, 5.215, 13.112], [3.037, 6.158, 11.448], [2.546, 3.846, 13.558], [7.936, 8.011, 10.548], [9.252, 4.658, 5.765], [2.946, 2.609, 7.536], [0.332, 9.541, 6.104], [6.614, 7.473, 14.886], [2.288, 4.052, 7.864], [7.985, 3.82, 6.296], [8.599, 2.178, 9.251], [1.013, 4.196, 13.245], [4.647, 9.438, 7.336], [2.872, 10.424, 9.432], [0.233, 6.815, 6.082], [1.908, 10.267, 8.054], [6.268, 4.406, 8.54], [8.918, 1.454, 7.853], [4.84, 5.424, 5.932], [4.19, 3.878, 13.476], [10.433, 8.205, 8.331], [5.456, 0.108, 14.615], [6.666, 3.882, 9.997], [7.622, 9.087, 7.61], [9.095, 6.88, 10.338], [4.16, 0.255, 6.482], [5.475, 5.844, 8.507], [9.214, 2.064, 12.959], [4.175, 7.852, 7.088], [10.364, 5.351, 6.72], [8.543, 8.26, 6.557], [1.026, 4.237, 6.863], [4.215, 10.079, 13.659], [4.513, 0.18, 12.194], [4.233, 2.712, 5.338], [8.374, 2.697, 11.725], [5.255, 3.833, 5.954], [8.11, 1.888, 14.142], [6.662, 0.67, 22.671], [6.958, 2.357, 18.645], [6.665, 4.169, 22.681], [1.411, 0.668, 22.672], [2.856, 7.469, 18.652], [2.706, 9.41, 22.303], [10.41, 3.031, 13.475], [6.872, 5.855, 18.335], [9.432, 2.417, 20.912], [8.052, 0.6, 18.866], [0.299, 2.502, 17.136], [5.481, 9.422, 17.194], [9.104, 7.669, 22.724], [6.71, 5.916, 20.719], [4.41, 3.866, 16.986], [5.571, 4.004, 18.773], [6.707, 9.419, 20.714], [1.483, 5.96, 18.66], [0.346, 0.648, 19.087], [2.787, 4.425, 18.191], [3.136, 2.245, 17.074], [6.711, 2.426, 20.717], [9.907, 0.645, 12.616], [9.41, 4.085, 17.446], [1.459, 5.914, 20.719], [2.709, 2.413, 22.305], [6.663, 7.67, 22.673], [6.928, 9.427, 18.603], [0.593, 5.39, 14.263], [7.958, 9.416, 22.298], [4.179, 9.412, 20.912], [0.045, 0.667, 21.198], [7.959, 2.415, 22.302], [5.568, 7.64, 19.037], [7.959, 5.916, 22.304], [2.708, 5.911, 22.307], [0.044, 7.666, 21.198], [3.852, 7.663, 22.73], [4.15, 0.547, 17.516], [3.857, 4.162, 22.731], [0.309, 4.195, 19.095], [5.293, 7.664, 21.202], [0.443, 5.493, 16.904], [4.181, 5.914, 20.919], [6.91, 1.15, 15.443], [1.411, 7.663, 22.674], [0.048, 4.167, 21.202], [0.434, 9.781, 16.814], [1.52, 9.394, 18.559], [9.103, 0.664, 22.723], [9.43, 9.418, 20.906], [5.144, 5.895, 17.059], [3.851, 0.658, 22.725], [1.461, 2.423, 20.718], [3.008, 9.395, 17.031], [0.357, 7.692, 19.056], [8.086, 4.12, 18.957], [4.319, 7.739, 17.378], [5.298, 4.166, 21.206], [10.032, 7.459, 15.444], [1.695, 2.452, 18.553], [4.051, 8.444, 13.3], [4.184, 2.416, 20.918], [1.457, 9.414, 20.716], [9.107, 4.164, 22.725], [5.293, 0.664, 21.2], [8.207, 2.426, 16.924], [8.194, 8.2, 15.649], [1.414, 4.166, 22.68], [7.819, 7.821, 17.814], [9.431, 5.916, 20.915], [5.695, 7.048, 13.104], [4.525, 2.762, 12.304], [2.834, 10.479, 14.384], [1.451, 9.156, 15.087], [5.704, 2.026, 16.929], [2.385, 8.078, 11.834], [2.779, 0.607, 18.938], [9.586, 0.759, 17.368], [7.897, 10.178, 16.406], [4.632, 3.544, 15.029]]}, "structure_after_r2SCAN": {"cell_angstrom": [10.5, 10.5, 28.0], "elements": "O O Si O O Si O Si Si O O O Si O O O O O O O O O O Si O O O O O Si Si O Si Si O O O O Si O O O O Si Si O Si Si Si O O Si Si O Si O O O Si O O O Si O Si O O Si O O O Si O O Hf O O O Hf O Hf O O O O O O Hf O O Hf O O O O O Hf O Hf O Hf O Hf O Hf Hf O Hf Hf Hf O Hf O O Hf O O Hf O Hf O Hf O O O O O O O O Hf Hf O Hf O O O O Hf O Hf O O O In O O In O In O In O O", "tags": "1011100100000111101111000110011001011110001000101000001011010010000110101212212112111221121111211222112222122221212121221122122111121112222112121111111111", "positions_angstrom": [[6.61, 7.245, 11.298], [4.267, 9.809, 8.877], [7.4, 2.422, 10.344], [5.284, 0.134, 18.813], [8.641, 9.081, 14.018], [1.011, 0.326, 6.83], [6.202, 9.382, 6.956], [9.5, 9.332, 12.67], [4.406, 6.244, 7.298], [1.91, 1.123, 5.728], [3.037, 5.492, 7.689], [6.726, 3.792, 5.269], [10.164, 8.204, 6.717], [1.152, 6.58, 10.039], [1.933, 6.756, 15.637], [2.126, 9.457, 10.515], [0.738, 4.407, 11.567], [7.624, 4.59, 7.687], [0.462, 8.51, 12.886], [7.839, 4.89, 16.564], [6.16, 1.352, 10.458], [3.39, 1.262, 10.128], [8.337, 10.475, 7.947], [10.288, 6.881, 9.258], [7.386, 8.302, 8.995], [2.048, 4.083, 9.468], [8.596, 9.056, 11.354], [5.408, 3.419, 7.55], [9.9, 5.67, 8.252], [4.66, 1.338, 11.162], [0.548, 5.933, 15.354], [10.489, 1.35, 7.535], [3.357, 1.663, 6.255], [1.815, 5.17, 10.633], [8.288, 2.269, 6.615], [4.655, 5.004, 13.31], [2.963, 5.937, 11.465], [2.432, 3.323, 13.3], [7.836, 7.87, 10.51], [9.252, 4.658, 5.765], [2.946, 2.609, 7.536], [0.332, 9.541, 6.104], [6.487, 7.134, 14.618], [2.288, 4.052, 7.864], [7.985, 3.82, 6.296], [8.599, 2.178, 9.251], [0.93, 3.834, 13.06], [4.647, 9.438, 7.336], [2.841, 10.358, 9.42], [0.233, 6.815, 6.082], [1.908, 10.267, 8.054], [6.268, 4.406, 8.54], [8.918, 1.454, 7.853], [4.84, 5.424, 5.932], [4.063, 3.542, 13.371], [10.433, 8.205, 8.331], [5.2, -0.277, 14.566], [6.625, 3.823, 9.989], [7.622, 9.087, 7.61], [9.099, 6.85, 10.333], [4.16, 0.255, 6.482], [5.475, 5.844, 8.507], [9.085, 1.807, 12.877], [4.175, 7.852, 7.088], [10.364, 5.351, 6.72], [8.543, 8.26, 6.557], [1.026, 4.237, 6.863], [4.043, 9.82, 13.471], [4.53, 0.016, 12.096], [4.233, 2.712, 5.338], [8.245, 2.53, 11.706], [5.255, 3.833, 5.954], [7.964, 1.531, 14.014], [6.447, 0.095, 22.399], [6.769, 1.816, 18.418], [6.45, 3.594, 22.409], [1.196, 0.093, 22.399], [2.646, 6.967, 18.418], [2.491, 8.835, 22.03], [10.263, 2.776, 13.409], [6.648, 5.329, 18.087], [9.217, 1.843, 20.64], [7.848, 0.074, 18.688], [0.092, 1.949, 16.881], [5.222, 8.826, 16.959], [8.888, 7.095, 22.451], [6.495, 5.341, 20.447], [4.22, 3.335, 16.791], [5.364, 3.47, 18.571], [6.492, 8.844, 20.442], [1.285, 5.424, 18.404], [0.143, 0.084, 18.836], [2.579, 3.888, 17.958], [2.939, 1.723, 16.829], [6.496, 1.851, 20.445], [9.834, 0.421, 12.533], [9.196, 3.56, 17.188], [1.244, 5.339, 20.447], [2.494, 1.838, 22.033], [6.448, 7.096, 22.4], [6.7, 8.897, 18.334], [0.672, 5.073, 14.039], [7.743, 8.841, 22.026], [3.964, 8.837, 20.64], [-0.17, 0.092, 20.926], [7.744, 1.841, 22.03], [5.365, 7.058, 18.764], [7.744, 5.342, 22.032], [2.492, 5.336, 22.035], [-0.171, 7.092, 20.926], [3.637, 7.089, 22.457], [3.956, 0.012, 17.215], [3.642, 3.587, 22.459], [0.099, 3.651, 18.823], [5.078, 7.089, 20.929], [0.236, 4.976, 16.652], [3.966, 5.339, 20.646], [6.764, 0.706, 15.259], [1.195, 7.088, 22.402], [-0.168, 3.592, 20.93], [0.189, 9.23, 16.584], [1.319, 8.837, 18.296], [8.888, 0.089, 22.45], [9.215, 8.843, 20.634], [4.927, 5.35, 16.806], [3.636, 0.084, 22.453], [1.246, 1.848, 20.446], [2.775, 8.896, 16.716], [0.139, 7.129, 18.783], [7.892, 3.58, 18.712], [4.063, 7.179, 17.08], [5.083, 3.591, 20.933], [9.835, 6.948, 15.184], [1.492, 1.91, 18.278], [3.903, 8.203, 13.082], [3.968, 1.841, 20.646], [1.242, 8.84, 20.443], [8.892, 3.59, 22.453], [5.078, 0.089, 20.927], [8.013, 1.887, 16.699], [8.046, 7.757, 15.471], [1.199, 3.591, 22.408], [7.632, 7.291, 17.572], [9.216, 5.342, 20.643], [5.477, 6.742, 12.866], [4.624, 2.624, 12.141], [2.614, 10.176, 14.124], [1.335, 8.77, 14.902], [5.521, 1.521, 16.729], [2.213, 7.871, 11.693], [2.575, 0.045, 18.637], [9.366, 0.215, 17.162], [7.595, 9.677, 16.31], [4.488, 3.014, 14.856]]}, "run_times": ["melt and quench of 2 cells with the learned potential PET-MAD, 64 runs (154 atoms): 1,990 to 5,156 s each on 4 vCPUs (AMD EPYC, Intel Xeon).", "r²SCAN relaxation, 127 runs (154 atoms): 94 to 569 s each on 16 vCPUs (AMD EPYC, Intel Xeon).", "HSE06 single point, 4 runs (154 atoms): 332 to 412 s each on 16 vCPUs (AMD EPYC)."]}